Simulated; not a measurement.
{"formula": "KCu3Te2", "space_group": "C2/m", "property": "point defect", "of": {"defect": "Zn on Cu's site", "site": ["Cu", "4i", 0.0863, 0, 0.4147]}, "method": {"name": "r²SCAN supercell at one k-point, searched from several starting structures in PBEsol, corrected for its size, and set against HSE06's band edges", "program": "VASP 6.6.1, with our DFT code for the band edges and the permittivity, and pydefect 0.10.1 for the correction", "known_error": "Twenty donors' levels were 0.15 eV from measured ones on average, but the seven deeper than 0.1 eV were 0.4 off and the worst 1.4; formation energies were 0.5 eV off for Schottky and Frenkel pairs, nearly all in halides, and a like calculation of neutral oxygen vacancies was 0.8 eV off."}, "notes": ["The remaining notes are on the crystal's structure and ground state.", "r²SCAN puts Cu's and Ag's filled d levels too high, so such a compound's gap is typically 0.6 to 1.1 eV too narrow, and can close."], "caution": "Some of these results are doubtful; see the notes after them.", "structure": {"cell": {"a": 16.455, "b": 4.233, "c": 8.694, "beta": 111.02}, "sites": [["K", "4i", 0.1312, 0, 0.0438], ["Cu", "4i", 0.0863, 0, 0.4147], ["Cu", "4i", 0.3004, 0, 0.5227], ["Cu", "4i", 0.4173, 0, 0.4094], ["Te", "4i", 0.2034, 0, 0.6993], ["Te", "4i", 0.4782, 0, 0.7513]], "relaxed_in": "r²SCAN", "starting_structure": "a measured one from the Crystallography Open Database"}, "values": {"host_band_gap_eV": 1.36, "stable_charges": [1, 0, -1], "transition_levels": [{"charges": "+1/0", "above_valence_band_eV": 0.73, "below_conduction_band_eV": 0.63}, {"charges": "0/-1", "above_valence_band_eV": 0.84, "below_conduction_band_eV": 0.52}], "formation_energy_with_fermi_level_at_valence_band_top_eV": {"+1": 0.49, "0": 1.22, "-1": 2.06}, "formation_energy_with_fermi_level_in_mid_gap_eV": 1.17, "growth_for_these_energies": {"favours_the_defect": "most", "chemical_potentials_from_elements_at_0_K_eV": {"Zn": -0.83, "Cu": 0.0}, "in_equilibrium_with": ["the phases into which the crystal would decompose, in its place", "elemental Cu", "solid KCu₂Te₂ (structure by analogy)", "solid ZnTe from the Materials Project", "solid K₂ZnTe₂ from the Materials Project"]}, "unpaired_electrons": {"+1": 0, "0": 1, "-1": 0}, "capture_of_a_carrier": {"charge_before": 0, "captures": "hole", "zero_phonon_line_eV": 0.73, "relaxation_energy_eV": 0.23, "mean_phonon_energy_meV": 13, "huang_rhys_factor": 17.7, "classical_barrier_to_nonradiative_capture_eV": 0.26, "emission_peak_if_radiative_eV": 0.5, "emission_width_at_300_K_eV": 0.26}}, "ground_state": {"method": "r²SCAN", "program": "our DFT code", "energy_above_hull_meV_per_atom": 20, "magnetic_order": "none"}, "notes_on_the_results": {"notes": ["Charges from +1 to −1 were calculated, in a supercell of 48 atoms whose images lie 9.8 Å apart. There, at one mean-value k-point, away from Γ, VASP relaxed 13 defect structures with PBEsol, and then, with r²SCAN, the best at each charge that the defect held. A relaxation stops, often at its first step in the second functional, once it is predicted to gain under 4 meV more in the first or 8 meV in the second, and that gain is counted. One that runs out of steps may have up to 50 meV left. The size correction (after Kumagai and Oba) uses a static permittivity taken as 10 to 20 by axis. In our DFT code's perturbation theory with r²SCAN a polar vibration is too near zero in frequency to fix the permittivity, and that vibration is taken as real and very soft. Of three sites it is on the one that is lowest at a charge of +1, by 0.06 and 0.15 eV in PBEsol. Its other charges were started only there, and on another site its levels may differ.", "Aligned by the mean electrostatic potential, HSE06's valence-band top lies 0.41 eV below r²SCAN's, and its conduction-band bottom 0.07 eV above r²SCAN's, whose gap is 0.88 eV with the supercell's settings. These values leave out spin–orbit coupling, which narrows the ground state's gap by 0.06 eV. Unless it is said below, a deep level stays put while those edges move, so its depth changes by that edge's shift.", "At a charge of +1, it has 5 Cu at 2.63 to 2.74 Å and 3 Te at 2.67 to 2.76 Å, where Cu had 3 Te at 2.53 to 2.57 Å and 4 Cu at 2.62 to 2.74 Å (of which 2 Cu are now 3.44 to 3.49 Å away), and lies 1.0 Å off the site. At a charge of 0, with one unpaired electron, it has 5 Cu at 2.52 to 2.68 Å and 3 Te at 2.78 to 2.83 Å, where Cu had 3 Te at 2.53 to 2.57 Å and 4 Cu at 2.62 to 2.74 Å (of which 2 Cu are now 3.32 to 3.59 Å away), and lies 1.2 Å off the site. At a charge of −1, it has 5 Cu at 2.45 to 2.73 Å and 2 Te at 2.79 to 2.86 Å, where Cu had 3 Te at 2.53 to 2.57 Å and 4 Cu at 2.62 to 2.74 Å (of which 2 Cu are now 3.21 to 3.61 Å away and 1 Te is now 2.99 Å away), and lies 1.2 Å off the site.", "These energies put the crystal 20 meV per atom above its competing phases of other formulas, which is within the functional's error, so it is taken as level with them, which narrows the chemical potentials' range or fixes them.", "At a charge of 0 the defect can capture a hole from the valence-band top, which frees 0.73 eV. The atoms then move, by 7.4 amu^½ Å in mass-weighted distance, and give 0.23 eV to phonons, so the emission peaks at 0.50 eV. Of that relaxation, 0.08 eV is the correction for the cell's size, mostly for the ions' polarisation beyond it. The motion and its forces are only those within the cell. By the forces that set off that motion, the phonons' mean energy is 13 meV, and so the Huang–Rhys factor is 18. That makes the band 0.13 eV wide at half its height in the cold, and 0.26 eV at 300 K. The two states' parabolas cross 0.26 eV up, which is the classical barrier to capture without light. Any error in HSE06's gap passes into these energies. Stiff modes rule the phonons' mean energy, so the Huang–Rhys factor is a lower bound. In our tests in GaN, this method's emission peaks were 0.15 to 0.9 eV too low.", "The charge 0 is stable by only 0.05 eV, which is within this method's error, so it may not be stable at all. Only the nearest neighbours are listed, so longer bonds may be left out."]}, "run_times": {"this_property": ["Our DFT code, r²SCAN single point (12 atoms, 36 k-points): 8 s on 4 vCPUs (Intel Xeon 6975P-C).", "Our DFT code, HSE06 single point with band energies (12 atoms, 60 k-points, bands at 3 k-points): 1.7 min on 16 vCPUs (AMD EPYC 9R45).", "Our DFT code, HSE06 single point (12 atoms, 60 k-points): 71 s on 16 vCPUs (AMD EPYC 9R45).", "Our DFT code, r²SCAN single point with band energies (12 atoms, 80 k-points, bands at 4 k-points): 5 s on 16 vCPUs (Intel Xeon).", "Our DFT code, r²SCAN DFPT Γ-point phonons, permittivity and Born charges with their ground state (12 atoms, 96 k-points, further k-points of its own for the field's response): 2.1 min on 16 vCPUs (Intel Xeon).", "pydefect, finite-size charge corrections, 14 runs: 2 to 3 s each on 4 vCPUs, summing to 33 s.", "Its runs, timed or not, include those on the perfect crystal, and any on an element, but not those behind its hull of competing phases."]}}